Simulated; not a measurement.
{"formula": "MgCdSi2As4", "space_group": "I-4", "property": "point defect", "of": {"defect": "interstitial H"}, "method": {"name": "HSE06 supercell at one k-point, with the atoms held where r²SCAN left them after a search in PBEsol, and corrected for its size", "program": "VASP 6.6.1, with our DFT code for the band gap and the permittivities, and pydefect 0.10.1 for the correction", "known_error": "Hydrogen's levels were 0.09 eV from measured ones on average in eight semiconductors."}, "notes": ["Charges from +1 to −1 were calculated, in a supercell of 48 atoms whose images lie 10.8 Å apart. There, at one mean-value k-point, away from Γ, VASP relaxed ten defect structures with PBEsol, and then, with r²SCAN, the best at each charge that the defect held. A relaxation stops, often at its first step in the second functional, once it is predicted to gain under 4 meV more in the first or 8 meV in the second, and that gain is counted. One that runs out of steps may have up to 50 meV left. The size correction (after Kumagai and Oba) uses a static permittivity of 12.0 to 12.3 by axis.", "Only its likeliest places were calculated, so a lower one may have been missed. Only the nearest neighbours are listed, so longer bonds may be left out.", "The remaining notes are on the crystal's structure and ground state.", "The gap in r²SCAN is typically 20 to 30% too narrow, by our tests."], "values": {"host_band_gap_eV": 1.88, "stable_charges": [1, -1], "transition_levels": [{"charges": "+1/-1", "above_valence_band_eV": 1.11, "below_conduction_band_eV": 0.77}]}, "structure": {"cell": {"a": 5.913, "c": 10.823}, "sites": [["Mg", "2a", 0, 0, 0], ["Cd", "2c", 0, 0.5, 0.25], ["Si", "2b", 0, 0, 0.5], ["Si", "2d", 0, 0.5, 0.75], ["As", "8g", 0.2114, 0.2535, 0.6229]], "relaxed_in": "r²SCAN", "starting_structure": "a calculated one from the Open Quantum Materials Database"}, "ground_state": {"method": "r²SCAN", "program": "our DFT code", "energy_above_hull_meV_per_atom": 0, "magnetic_order": "none"}, "notes_on_the_results": {"notes": ["VASP then ran HSE06 on four of the defect's structures and on the perfect cell, with the atoms held. Those are the states that were stable in r²SCAN or might become so, and the hybrid hasn't tested any other charge. The valence-band top is the perfect cell's highest level, moved by r²SCAN's step from its k-point to the true top, and the gap of 1.9 eV is HSE06's by our DFT code.", "As the Fermi level rises through the gap, the defect's charge goes from +1 to −1. (+1/−1) lies 1.11 eV above the valence-band top and 0.77 eV below the conduction-band bottom. It takes more than one electron at once (negative U), and there the charge 0 lies 0.74 eV higher by a hydrogen-like estimate.", "Counting from the valence-band top, the study from r²SCAN's energies, in the same gap, has (+1/−1) at 1.00 eV.", "At a charge of +1, it has 1 As at 1.54 Å. At a charge of −1, it has 1 Si at 1.54 Å."]}, "run_times": {"this_property": ["Our DFT code, r²SCAN single point (8 atoms, 4×4×4 k-mesh): 8 s on 4 vCPUs (Intel Xeon 6975P-C).", "Our DFT code, HSE06 single point with band energies (8 atoms, 4×4×4 k-mesh, bands at 4 k-points): 51 s on 16 vCPUs (Intel Xeon).", "Our DFT code, r²SCAN single point with band energies (8 atoms, 5×5×5 k-mesh, bands at 4 k-points): 10 s on 4 vCPUs (Intel Xeon Platinum 8259CL).", "Our DFT code, r²SCAN DFPT Γ-point phonons, permittivity and Born charges with their ground state (8 atoms, 75 k-points, 7×7×7 k-mesh for the density and further k-points of its own for the field's response): 2.8 min on 4 vCPUs (Intel Xeon 6975P-C).", "pydefect, finite-size charge corrections, 15 runs: 2 to 4 s each on 4 vCPUs (AMD EPYC), summing to 38 s.", "Its runs, timed or not, include those on the perfect crystal, and the semilocal search for the defect's structures."]}}